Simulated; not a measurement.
{"formula": "C11H13NO3S", "space_group": "P-1", "property": "Bader charges", "method": {"name": "r²SCAN+rVV10, with Bader's analysis of the density", "program": "our DFT code", "known_error": "In our tests on over 100 crystals, our DFT code's and VASP's mean charges of an element differed by 0.01 e in the median, and by about 0.3 e at most, in perchlorates, where our DFT code's match a calculation with all the electrons."}, "notes": ["Sites are numbered by element in the order of the structure's list, and are given only where an element's atoms differ by 0.05 e or more.", "A Bader charge is not an oxidation state: in a salt it's usually smaller, and in an alloy it also counts how the atoms share the space.", "Our own script averages the atoms' charges, and gives any maximum of the density on a bond between two like atoms of a non-metal or metalloid to those atoms.", "The remaining notes are on the crystal's structure and ground state.", "In a crystal of molecules, the gap in r²SCAN+rVV10 was typically 35 to 45% narrower than by G₀W₀ in our tests."], "structure": {"cell": {"a": 6.579, "b": 7.368, "c": 11.702, "alpha": 85.15, "beta": 80.24, "gamma": 76.38}, "sites": [["C", "2i", 0.008, 0.4724, 0.3312], ["C", "2i", 0.0946, 0.5866, 0.8474], ["C", "2i", 0.091, 0.0441, 0.7661], ["C", "2i", 0.1023, 0.2946, 0.123], ["C", "2i", 0.1416, 0.4966, 0.743], ["C", "2i", 0.188, 0.794, 0.0995], ["C", "2i", 0.2039, 0.3491, 0.3033], ["C", "2i", 0.2511, 0.2607, 0.1984], ["C", "2i", 0.303, 0.8708, 0.596], ["C", "2i", 0.3542, 0.3137, 0.3898], ["C", "2i", 0.4218, 0.7152, 0.0941], ["H", "2i", 0.0271, 0.4547, 0.5886], ["H", "2i", 0.0029, 0.0275, 0.6081], ["H", "2i", 0.103, 0.6871, 0.0898], ["H", "2i", 0.1406, 0.2263, 0.0409], ["H", "2i", 0.1531, 0.9071, 0.0343], ["H", "2i", 0.2106, 0.5627, 0.9058], ["H", "2i", 0.2933, 0.4008, 0.7197], ["H", "2i", 0.2926, 0.2407, 0.4687], ["H", "2i", 0.4032, 0.165, 0.1766], ["H", "2i", 0.3851, 0.4435, 0.4148], ["H", "2i", 0.4507, 0.5996, 0.1583], ["H", "2i", 0.4882, 0.6629, 0.0081], ["H", "2i", 0.5035, 0.8213, 0.1102], ["O", "2i", 0.112, 0.8668, 0.2138], ["O", "2i", 0.2167, 0.0222, 0.833], ["O", "2i", 0.4497, 0.8031, 0.6611], ["N", "2i", 0.1286, 0.9846, 0.6527], ["S", "2i", 0.3171, 0.8272, 0.4569]], "relaxed_in": "r²SCAN+rVV10", "starting_structure": "a measured one from the Crystallography Open Database"}, "values": {"mean_charges_e": {"C": 0.33, "H": 0.09, "O": -1.18, "N": -1.3, "S": 0.05}, "charges_of_unlike_sites_e": {"C1": -0.04, "C2": -0.04, "C3": 2.15, "C4": -0.05, "C5": -0.04, "C6": 0.43, "C7": -0.03, "C8": -0.03, "C9": 0.9, "C10": 0.43, "C11": -0.01, "H1": 0.03, "H2": 0.49, "H3": 0.05, "H4": 0.06, "H5": 0.07, "H6": 0.05, "H7": 0.06, "H8": 0.07, "H9": 0.1, "H10": 0.08, "H11": 0.01, "H12": 0.02, "H13": 0.05, "O1": -1.15, "O2": -1.24, "O3": -1.15}, "mean_basin_volumes_Å3": {"C": 9.1, "H": 6.2, "O": 14.7, "N": 13.6, "S": 31.7}}, "ground_state": {"method": "r²SCAN+rVV10", "program": "our DFT code", "energy_above_hull_meV_per_atom": 185, "magnetic_order": "none"}, "notes_on_the_results": {"notes": ["The remaining notes are on the crystal's structure and ground state.", "Its volume ends 13% smaller and its cell's b ends 7% shorter than in the measured structure from which it began. The calculation leaves out thermal and zero-point expansion."]}, "run_times": {"this_property": ["Our DFT code, r²SCAN+rVV10 single point with Bader charges (58 atoms, 80 k-points): 61 s on 16 vCPUs (Intel Xeon)."]}}